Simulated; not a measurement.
{"formula": "Y4ScIn5", "space_group": "P4/mmm", "property": "relaxed structure and formation energy", "method": {"name": "r²SCAN", "program": "dft", "known_error": "On alloys and other crystals with few anions or none in our tests, it missed measured formation enthalpies by 0.05 eV per atom and volumes by 1.5% on average. Its competing phases and elements may have used any of our builds. Put on one zero, their energies agreed within 0.13 meV per atom in nine of ten, but about one magnetic run in fifty ended in another state."}, "notes": ["DFT took every step of the relaxation. No distortion of lower symmetry was looked for, except any that an order of spins or orbitals brings, so the crystal may be unstable against one.", "The hull is built from a list of measured and predicted phases of these elements, in the same method. Most of those were relaxed by a learned potential and then loosely by DFT, which in a few left the potential's cell as it was.", "In our tests the cohesive energies of 22 transition metals missed by 0.4 eV per atom on average, and a compound carries its elements' errors in proportion.", "The states at the Fermi level are averaged over about 0.1 eV.", "A label such as Y1 counts that element's sites, in the structure's order.", "The formation energy is relative to hcp Y (ferromagnetic in r²SCAN, unlike the real metal; the moments lower that metal by about 40 meV per Y atom), hcp Sc (ferromagnetic in r²SCAN, unlike the real metal; the moments lower that metal by about 40 meV per Sc atom) and tetragonal In.", "Our list of phases has no other structure of this formula, so none was compared."], "caution": "Some of these results are doubtful; see the notes after them.", "values": {"formation_energy_eV_per_atom": -0.583, "energy_above_hull_meV_per_atom": 24, "cohesive_energy_eV_per_atom": 3.83, "band_gap_eV": 0.0, "states_at_fermi_level_per_eV_per_atom": 0.47, "unenhanced_sommerfeld_coefficient_mJ_per_K2_per_mol_of_atoms": 1.12, "density_g_per_cm3": 6.32, "volume_Å3_per_atom": 25.62, "magnetic_order": "none", "dimensions_of_bonding": 3, "is_polar": false, "nearest_neighbours_Å": {"Sc–In": 3.08, "Y–In": 3.25}, "neighbours": {"Y1": "8 In at 3.25 Å, 1 Sc at 3.62 Å and 4 Y at 3.67 Å", "Y2": "8 In at 3.26 Å and 4 Y at 3.67 Å", "Sc": "8 In at 3.08 Å, 2 Y at 3.62 Å and 4 Sc at 3.67 Å", "In1": "8 Y at 3.26 Å and 4 In at 3.67 Å", "In2": "4 Sc at 3.08 Å, 4 Y at 3.25 Å and 5 In (1 at 3.33 and 4 at 3.67 Å)", "In3": "8 Y (4 at 3.25 and 4 at 3.26 Å) and 4 In at 3.67 Å"}, "lowest_mixture_of_other_formulas": [{"formula": "YIn", "space_group": "Cmcm", "share_of_atoms": 0.567, "formation_energy_eV_per_atom": -0.621, "structure_is_by_analogy": true}, {"formula": "Y2Sc3In4", "space_group": "Pnma", "share_of_atoms": 0.3, "formation_energy_eV_per_atom": -0.575, "structure_is_by_analogy": true}, {"formula": "Y3In5", "space_group": "Pnma", "share_of_atoms": 0.133, "formation_energy_eV_per_atom": -0.621, "structure_is_from": "the Materials Project"}], "energy_above_that_mixture_meV_per_atom": 24, "lower_form_from_a_second_start": {"space_group": "P4/mmm", "cell": {"a": 3.415, "c": 21.879}, "sites": [["Y", "2g", 0, 0, 0.1943], ["Y", "2g", 0, 0, 0.3982], ["Sc", "1a", 0, 0, 0], ["In", "1d", 0.5, 0.5, 0.5], ["In", "2h", 0.5, 0.5, 0.0922], ["In", "2h", 0.5, 0.5, 0.2964]]}}, "structure": {"cell": {"a": 3.673, "c": 18.993}, "sites": [["Y", "2g", 0, 0, 0.1906], ["Y", "2g", 0, 0, 0.3966], ["Sc", "1a", 0, 0, 0], ["In", "1d", 0.5, 0.5, 0.5], ["In", "2h", 0.5, 0.5, 0.0876], ["In", "2h", 0.5, 0.5, 0.2932]], "relaxed_in": "r²SCAN", "before_relaxation": {"source": "a calculated one from the Alexandria database", "space_group": "P4/mmm", "cell": {"a": 3.678, "c": 19.12}, "sites": [["Y", "2g", 0, 0, 0.1909], ["Y", "2g", 0, 0, 0.3966], ["Sc", "1a", 0, 0, 0], ["In", "1d", 0.5, 0.5, 0.5], ["In", "2h", 0.5, 0.5, 0.0881], ["In", "2h", 0.5, 0.5, 0.2935]]}}, "notes_on_the_results": {"notes": ["Started from a learned potential's guess instead, DFT relaxes the crystal into another form, with space group P4/mmm and 25.51 Å³ per atom, which is 8 meV per atom lower, and which the energy above the hull doesn't count. That form is antiferromagnetic, with moments of up to 0.26 μB within atomic spheres.", "Neighbours in that form: Y1 has 8 In at 3.29 Å and 4 Y at 3.41 Å [cuboctahedron]. Y2 has 8 In (4 at 3.28 and 4 at 3.29 Å) and 4 Y at 3.41 Å [cuboctahedron]. Sc has 8 In at 3.15 Å and 4 Sc at 3.41 Å [cuboctahedron]. In1 has 8 Y at 3.29 Å and 4 In at 3.41 Å [cuboctahedron]. In2 has 4 Sc at 3.15 Å, 4 Y at 3.29 Å and 4 In at 3.41 Å [cuboctahedron]. In3 has 8 Y (4 at 3.28 and 4 at 3.29 Å) and 4 In at 3.41 Å [cuboctahedron].", "The other values and the later notes are of the crystal, and not of that form.", "The YIn in the mixture lies 17 meV per atom below a measured form, which is in space group Pm-3m (COD 1539397).", "No lower state came from starting with parallel spins."]}, "run_times": {"relaxation_and_ground_state": ["The learned potential PET-MAD, first guess at the structure, which DFT may not use (10 atoms): 11 s on 4 vCPUs (AMD EPYC).", "r²SCAN single point, 19 runs (10 atoms): from 9 s (128 k-points, light settings) to 32 s (128 k-points, spin-polarised, light settings) on 4 vCPUs (AMD EPYC), summing to 6.2 min.", "r²SCAN single point, 24 runs (spin-polarised): from 8 s (20 atoms, 64 k-points, light settings) to 23 s (10 atoms, 400 k-points) on 16 vCPUs (AMD EPYC), summing to 5.3 min.", "r²SCAN relaxation, 3 runs (10 atoms): from 16 s (144 k-points, 9 steps) to 21 s (144 k-points, spin-polarised, 6 steps) on 16 vCPUs, summing to 55 s.", "r²SCAN relaxation (10 atoms, 50 k-points, 4 steps): 17 s on 4 vCPUs (AMD EPYC).", "r²SCAN single point with band energies (10 atoms, 256 k-points, bands at 102 k-points): 11 s on 16 vCPUs (AMD EPYC).", "Together these used 2.2 vCPU-hours."]}}